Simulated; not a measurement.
{"subject": "A step of wet etching: the Sc–O bond of Sc(OH)F(H₂O)–OSc(OH)₂(H₂O), attacked in water by HF, with 3 further water molecules", "context": "The cluster is a free molecule that stands for one site of Sc₂O₃, with no lattice to hold it. A metal starts with at most four neighbours here, fewer than it has in many solids, and so may react far more easily than its film. Its levels include its uptake of water, which is taken to be fast, so they aren't like for like with a nonmetal's. It can take up only the case's own few waters, which it shares with any second metal, so it may still have too few. The etchant is met in dilute HF. Clusters and etchants are crossed systematically, so this needn't be a workable etch, and one step's rate isn't a film's etch rate.", "cluster_smiles": "[OH][Sc]([OH])(<-[OH2])[O:2][Sc:1]([OH])(<-[OH2])[F]", "etchant_smiles": "[FH:3]", "numbered_atoms": "1 is the centre, 2 leaves it, and 3 or an atom like it attacks. Protons on N, O, S and halogens are free to move, so the names are of the starting forms.", "total_charge": 0, "method": {"search": "A learned potential (OrbMol-v2), with a correction for the solvent that we fitted to DFT, searched at random for the complexes, intermediates and saddles, with protons passing directly or by way of the other molecules. It kept only paths on which the named etchant breaks the named bond, though a water may bind the centre too, and which leave the cluster's other bonds whole. So an attack by another of the molecules, on another bond or on a capping group may be faster. It also left out structures with a further bridge to a metal, which can be much lower. Most of that search ran on a quicker network that we taught to copy the potential, which then refined the lowest. A second search tried more of the waters on each metal, and other ways of sharing them and their protons, at the minima and saddles of the likelier paths, and a third did so again at those that then seemed to decide the barrier. DFT converged those that seemed clearly lower, and ωB97M-V chose among them. B3LYP-D4 binds each of a metal's ligands about 10 kJ/mol more weakly than ωB97M-V. That, and its liking for H₃O⁺, were then allowed for in choosing those forms, the paths and the side wells. All structures are closed shells, so no path by way of radicals, or of the solid's own electrons and holes, was searched.", "structures_and_vibrations": "B3LYP-D4 in PySCF, in a C-PCM continuum of water with SMD's radii (but at least 2 Å for metals), then converged the lowest candidates, followed each saddle downhill to both its ends by relaxations in short steps, and gave the vibrations, by differences of its forces. Its basis is def2-SVP on H to F, and def2-TZVP on heavier atoms without the main groups' f functions, with diffuse functions on N, chalcogens and halogens. Every structure, vibration and energy here is from DFT or beyond. ", "energies": "Final energies are single points by PySCF, in the def2-TZVPD basis with density fitting, in SMD's continuum of water at 25 °C, with SMD18's radii for Br and I and at least 2 Å for each metal. Elements past Kr have def2's scalar-relativistic core potentials, and there is no other relativity, no spin–orbit coupling and no counterpoise correction. The second continuum is C-PCM, with 1.2 times the van der Waals radii (1.32 Å for H, and at least 2.4 Å for metals) and no surface tensions. The values in a vacuum are on the same structures. There most ions with two or more negative charges don't bind their last electrons, which only the basis holds in. CCSD(T) is a composite estimate of its basis limit in a vacuum, with ωB97M-V's solvation energy added: Hartree–Fock in quadruple zeta, MP2's correlation extrapolated from triple and quadruple zeta (both by PySCF), and Psi4's DLPNO-CCSD(T) less its local MP2 in triple zeta, with its normal cut-offs, but for a tight one on pairs and looser ones on triples. The bases are jun-cc-pV(n+d)Z for H, B to F and Al to Cl, cc-pwCVnZ for the d block, and aug-cc-pwCVnZ less its highest diffuse shell for the heavier p block, with core potentials from Cu on. The d block's outer cores and the heavier p block's d shells are correlated, and other cores are frozen. On 14 small reactions of ours, the local approximation was 0.014 eV (0.6% of their mean size) from canonical CCSD(T) on average, and at most 0.04 eV (3%), and bound every complex a little too weakly.", "charges_and_bond_orders": "Charges, Wiberg's bond orders (both in intrinsic atomic orbitals) and frontier levels are ωB97M-V's in SMD. Atoms are numbered by their lines in that point's own structure, and angles are in degrees.", "free_energies": "A free energy adds to each method's energy the zero-point and thermal terms of a rigid rotor and harmonic oscillator, with Grimme's free-rotor entropy for soft modes, at 1 mol/L. Each state is the lowest arrangement that was found for it, with no symmetry number or entropy of conformers, so values are for one bond. Changes of conformer and of hydrogen bonds, the moves of protons away from an intermediate's centre or within the reactants' and products' complexes, and a metal's uptake of water are all taken to be fast.", "barriers_and_rates": "The barrier is the largest rise in free energy along the path, from the separate reactants, their complex, or any intermediate that is reached before that rise's top. B3LYP-D4, with estimated thermal terms, judges which minima off the path are so reached. But where such a minimum seemed deep enough to raise the barrier, and its way in lay within about 30 kJ/mol of that top, ωB97M-V at 25 °C settles it for all methods. Every method's barrier is along the path that is lowest by ωB97M-V, which needn't be its own lowest. Rates are Eyring's, with no tunnelling or recrossing. The continuum is that of pure water at 25 °C at every temperature, which is a rough stand-in for a hot or concentrated bath, and its own entropy is counted in the energy. Bringing molecules together costs a gas's entropy here, so a barrier from the separate reactants probably grows too fast with temperature, by roughly 15 kJ/mol in 100 K, and these rates give no reliable activation energy."}, "known_errors": "These calculations missed their check against measurements, in every method. On 31 measured rates of molecules in water, ωB97M-V's barriers are 13 kJ/mol (17%) off on average, which is over a hundredfold in rate. It orders 49 of 53 clearly different pairs of molecules' rates rightly, but its differences are about as far off as the measured ones are large. Against 19 etch rates of Si, Ge and their compounds, each taken as one site's barrier, it's 27 kJ/mol (30%) off, and orders only 16 of 21 clear pairs rightly, so it doesn't predict selectivities. Its 22 activation energies are 30 kJ/mol (51%) too low on average. No molecule tested an oxidation, fluoride's attack on Si, or any bond of Si or Ge but Si–O, and nothing tested HfO₂, ZrO₂, a low-k film or any III–V compound but AlN. For metals, ωB97M-V's barriers are 15 kJ/mol (29%) too low on average for eight exchanges on dissolved Al and Ga. Against nine etch rates of metals' oxides they are 44 (54%) too low, and order only 8 of 14 clear pairs rightly. In our own tests, three new searches in place of the one, with an earlier and less thorough way of following them up, moved 102 barriers by 4 kJ/mol (6%) on average, 13 of them by over 10, and by at most 26. Converging and vibrating the structures again in a triple-zeta basis on every atom moved 21 smaller cases' barriers by 1.2 kJ/mol (1.4%) on average, and by at most 4. The forces leave out the grid's response. Adding it, on a finer grid, moved 34 structures' free energies by 0.3 kJ/mol on average (0.4% of a typical barrier), and by at most 3.", "separate_reactants": {"about": "The zero of every level is the cluster alone at 1 mol/L, and the etchant together with its waters at 1 mol/L, each in the continuum. The cluster's form has OH(Sc) and OH(Sc)(Sc) in place of the named form's O(Sc)(Sc) and OH₂(Sc), since none was found that is clearly lower by ωB97M-V. Its metal has taken up no more water there, so the other levels include any that it then binds.", "cluster": {"centre": "Sc6", "centre's_charge": 1.51, "centre's_neighbours": [{"atoms": "Sc6–O5", "group": "OH(Sc), which leaves", "length_ang": 2.064, "bond_order": 0.48, "charge": -0.85, "hydrogen_bonds_accepted": 0}, {"atoms": "Sc6–O7", "group": "OH", "length_ang": 1.941, "bond_order": 0.8, "charge": -0.92, "hydrogen_bonds_accepted": 0, "angle_from_the_leaving_atom": 111}, {"atoms": "Sc6–O8", "group": "OH", "length_ang": 2.0, "bond_order": 0.62, "charge": -0.88, "hydrogen_bonds_accepted": 1, "angle_from_the_leaving_atom": 102}, {"atoms": "Sc6–F9", "group": "F", "length_ang": 1.921, "bond_order": 0.65, "charge": -0.63, "hydrogen_bonds_accepted": 0, "angle_from_the_leaving_atom": 110}], "highest_filled_eV": -10.914, "lowest_empty_eV": 0.464, "imaginary_modes_counted_as_real_per_cm": ["29i"]}, "etchant_with_its_waters": {"molecules": "HF + 3 H₂O", "highest_filled_eV": -11.694}}, "mechanism": "binding first: the metal takes a new group, beside its waters or in place of one, and the bond breaks afterwards", "lowest_path_found": [{"point": "the reactants' complex", "molecules": "Sc₂H₁₄O₉F⁺ + F⁻", "free_energy_at_25_C_kJ_per_mol": {"ωB97M-V": -96.6, "PBE0-D3(BJ)": -76.3, "r²SCAN-D4": -93.7, "LC-ωPBE-D3(BJ)": -86.6, "ωB97M-V in C-PCM": -117.8}, "energy_without_thermal_terms_by_ωB97M-V_kJ_per_mol": -184.4, "centre": "Sc6", "centre's_charge": 1.41, "centre's_neighbours": [{"atoms": "Sc6–O5", "group": "OH(Sc), which leaves", "length_ang": 2.1, "bond_order": 0.47, "charge": -0.84, "hydrogen_bonds_accepted": 0}, {"atoms": "Sc6–O7", "group": "OH₂", "length_ang": 2.251, "bond_order": 0.29, "charge": -0.77, "hydrogen_bonds_accepted": 0, "angle_from_the_leaving_atom": 90}, {"atoms": "Sc6–O8", "group": "OH₂", "length_ang": 2.243, "bond_order": 0.3, "charge": -0.7, "hydrogen_bonds_accepted": 0, "angle_from_the_leaving_atom": 171}, {"atoms": "Sc6–F9", "group": "F", "length_ang": 1.933, "bond_order": 0.65, "charge": -0.62, "hydrogen_bonds_accepted": 0, "angle_from_the_leaving_atom": 100}, {"atoms": "Sc6–O12", "group": "OH₂", "length_ang": 2.254, "bond_order": 0.29, "charge": -0.74, "hydrogen_bonds_accepted": 0, "angle_from_the_leaving_atom": 87}, {"atoms": "Sc6–O13", "group": "OH", "length_ang": 2.011, "bond_order": 0.64, "charge": -0.87, "hydrogen_bonds_accepted": 1, "angle_from_the_leaving_atom": 90}]}, {"point": "saddle 1", "what": "Between the two ends of its descents, Sc6–F10 forms.", "unstable_mode_per_cm": "113i", "that_mode_mostly_changes": ["Sc6–F10"], "free_energy_at_25_C_kJ_per_mol": {"ωB97M-V": -78.3, "PBE0-D3(BJ)": -51.4, "r²SCAN-D4": -74.2, "LC-ωPBE-D3(BJ)": -65.6, "ωB97M-V in C-PCM": -98.0}, "energy_without_thermal_terms_by_ωB97M-V_kJ_per_mol": -163.3, "centre": "Sc6", "centre's_charge": 1.42, "centre's_neighbours": [{"atoms": "Sc6–O5", "group": "OH(Sc), which leaves", "length_ang": 2.1, "bond_order": 0.44, "charge": -0.85, "hydrogen_bonds_accepted": 0}, {"atoms": "Sc6–O1", "group": "OH₂", "length_ang": 2.185, "bond_order": 0.35, "charge": -0.73, "hydrogen_bonds_accepted": 0, "angle_from_the_leaving_atom": 83}, {"atoms": "Sc6–O8", "group": "OH₂", "length_ang": 2.228, "bond_order": 0.31, "charge": -0.73, "hydrogen_bonds_accepted": 0, "angle_from_the_leaving_atom": 92}, {"atoms": "Sc6–F9", "group": "F", "length_ang": 1.941, "bond_order": 0.62, "charge": -0.63, "hydrogen_bonds_accepted": 0, "angle_from_the_leaving_atom": 151}, {"atoms": "Sc6–F10", "group": "F", "length_ang": 2.768, "bond_order": 0.11, "charge": -0.68, "hydrogen_bonds_accepted": 3, "angle_from_the_leaving_atom": 77}, {"atoms": "Sc6–O13", "group": "OH", "length_ang": 1.945, "bond_order": 0.82, "charge": -0.9, "hydrogen_bonds_accepted": 0, "angle_from_the_leaving_atom": 102}]}, {"point": "intermediate 1", "what": "an intermediate with the bond whole, and a new group other than water on the metal", "molecules": "Sc₂H₁₄O₉F₂", "free_energy_at_25_C_kJ_per_mol": {"ωB97M-V": -140.0, "PBE0-D3(BJ)": -109.0, "r²SCAN-D4": -130.1, "LC-ωPBE-D3(BJ)": -126.5, "ωB97M-V in C-PCM": -169.9}, "energy_without_thermal_terms_by_ωB97M-V_kJ_per_mol": -208.4, "centre": "Sc6", "centre's_charge": 1.39, "centre's_neighbours": [{"atoms": "Sc6–O5", "group": "OH(Sc), which leaves", "length_ang": 2.145, "bond_order": 0.4, "charge": -0.85, "hydrogen_bonds_accepted": 0}, {"atoms": "Sc6–O8", "group": "OH₂", "length_ang": 2.235, "bond_order": 0.29, "charge": -0.76, "hydrogen_bonds_accepted": 0, "angle_from_the_leaving_atom": 82}, {"atoms": "Sc6–F9", "group": "F", "length_ang": 1.969, "bond_order": 0.59, "charge": -0.65, "hydrogen_bonds_accepted": 0, "angle_from_the_leaving_atom": 168}, {"atoms": "Sc6–F10", "group": "F", "length_ang": 1.96, "bond_order": 0.6, "charge": -0.65, "hydrogen_bonds_accepted": 0, "angle_from_the_leaving_atom": 92}, {"atoms": "Sc6–O11", "group": "OH", "length_ang": 2.044, "bond_order": 0.58, "charge": -0.88, "hydrogen_bonds_accepted": 1, "angle_from_the_leaving_atom": 90}, {"atoms": "Sc6–O13", "group": "OH₂", "length_ang": 2.314, "bond_order": 0.25, "charge": -0.71, "hydrogen_bonds_accepted": 0, "angle_from_the_leaving_atom": 87}]}, {"point": "saddle 2", "what": "Between the two ends of its descents, Sc6–O5 breaks.", "unstable_mode_per_cm": "73i", "that_mode_mostly_changes": ["O5–Sc6"], "free_energy_at_25_C_kJ_per_mol": {"ωB97M-V": -89.6, "PBE0-D3(BJ)": -69.1, "r²SCAN-D4": -88.6, "LC-ωPBE-D3(BJ)": -81.1, "ωB97M-V in C-PCM": -116.5}, "energy_without_thermal_terms_by_ωB97M-V_kJ_per_mol": -164.6, "centre": "Sc6", "centre's_charge": 1.47, "centre's_neighbours": [{"atoms": "Sc6–O5", "group": "OH(Sc), which leaves", "length_ang": 3.126, "bond_order": 0.06, "charge": -0.84, "hydrogen_bonds_accepted": 1}, {"atoms": "Sc6–O8", "group": "OH", "length_ang": 2.014, "bond_order": 0.6, "charge": -0.9, "hydrogen_bonds_accepted": 1, "angle_from_the_leaving_atom": 83}, {"atoms": "Sc6–F9", "group": "F", "length_ang": 1.92, "bond_order": 0.67, "charge": -0.61, "hydrogen_bonds_accepted": 0, "angle_from_the_leaving_atom": 167}, {"atoms": "Sc6–F10", "group": "F", "length_ang": 1.944, "bond_order": 0.62, "charge": -0.64, "hydrogen_bonds_accepted": 0, "angle_from_the_leaving_atom": 82}, {"atoms": "Sc6–O11", "group": "OH₂", "length_ang": 2.196, "bond_order": 0.32, "charge": -0.77, "hydrogen_bonds_accepted": 0, "angle_from_the_leaving_atom": 53}, {"atoms": "Sc6–O13", "group": "OH₂", "length_ang": 2.202, "bond_order": 0.32, "charge": -0.77, "hydrogen_bonds_accepted": 0, "angle_from_the_leaving_atom": 84}], "other_imaginary_modes_counted_as_real_per_cm": ["38i"]}, {"point": "the products' complex", "molecules": "ScH₇O₄F₂ + ScH₇O₅", "free_energy_at_25_C_kJ_per_mol": {"ωB97M-V": -105.8, "PBE0-D3(BJ)": -85.4, "r²SCAN-D4": -101.9, "LC-ωPBE-D3(BJ)": -96.8, "ωB97M-V in C-PCM": -137.0}, "energy_without_thermal_terms_by_ωB97M-V_kJ_per_mol": -171.4, "centre": "Sc6", "centre's_charge": 1.41, "centre's_neighbours": [{"atoms": "Sc6–O5", "group": "OH₂(Sc), which leaves", "length_ang": 4.005, "bond_order": 0, "charge": -0.74, "hydrogen_bonds_accepted": 0}, {"atoms": "Sc6–O8", "group": "OH", "length_ang": 2.03, "bond_order": 0.6, "charge": -0.86, "hydrogen_bonds_accepted": 1}, {"atoms": "Sc6–F9", "group": "F", "length_ang": 1.95, "bond_order": 0.62, "charge": -0.64, "hydrogen_bonds_accepted": 0}, {"atoms": "Sc6–F10", "group": "F", "length_ang": 1.955, "bond_order": 0.6, "charge": -0.65, "hydrogen_bonds_accepted": 0}, {"atoms": "Sc6–O11", "group": "OH₂", "length_ang": 2.211, "bond_order": 0.32, "charge": -0.75, "hydrogen_bonds_accepted": 0}, {"atoms": "Sc6–O12", "group": "OH₂", "length_ang": 2.299, "bond_order": 0.26, "charge": -0.72, "hydrogen_bonds_accepted": 0}, {"atoms": "Sc6–O13", "group": "OH₂", "length_ang": 2.216, "bond_order": 0.31, "charge": -0.75, "hydrogen_bonds_accepted": 0}], "imaginary_modes_counted_as_real_per_cm": ["28i"]}], "barrier": {"at_25_C_kJ_per_mol": {"ωB97M-V": 50.4, "PBE0-D3(BJ)": 39.8, "r²SCAN-D4": 41.5, "LC-ωPBE-D3(BJ)": 45.4, "ωB97M-V in C-PCM": 53.4}, "range_over_the_methods_kJ_per_mol": 13.6, "that_range_as_percent_of_ωB97M-V's_barrier": 27, "by_ωB97M-V_it_runs": "from intermediate 1 to saddle 2", "its_parts_by_ωB97M-V_kJ_per_mol": {"energy_in_a_vacuum": 35.0, "the_continuum": 8.8, "zero_point_energy": 0.7, "thermal_enthalpy": -5.4, "minus_T_times_entropy": 11.3}, "the_same_rise_by_the_structures'_B3LYP-D4_kJ_per_mol": 43.7}, "rates": [{"celsius": 25, "barrier_by_ωB97M-V_kJ_per_mol": 50.4, "log10_of_the_rate_per_second_with_1_mol_per_L_of_etchant": {"ωB97M-V": 4.0, "PBE0-D3(BJ)": 5.8, "r²SCAN-D4": 5.5, "LC-ωPBE-D3(BJ)": 4.8, "ωB97M-V in C-PCM": 3.4}}, {"celsius": 80, "barrier_by_ωB97M-V_kJ_per_mol": 52.3, "log10_of_the_rate_per_second_with_1_mol_per_L_of_etchant": {"ωB97M-V": 5.1, "PBE0-D3(BJ)": 6.7, "r²SCAN-D4": 6.5, "LC-ωPBE-D3(BJ)": 5.9, "ωB97M-V in C-PCM": 4.7}}], "net_reaction": {"about": "That bond's reaction with the neutral reagent, between separate molecules in the continuum with no explicit water, each at 1 mol/L but for water, which is pure. The form of [OH][Sc]([OH])(<-[OH2])[O][Sc]([OH])(<-[OH2])[F] that is used has OH(Sc) and OH(Sc)(Sc) in place of the named form's O(Sc)(Sc) and OH₂(Sc), since none was found that is clearly lower by ωB97M-V. Against eight measured equilibria, ωB97M-V's net reactions are 28 kJ/mol (109%) too favourable for the four in which HF replaces a borate's OH, and 6 (47%) off on average for the rest. Against the NBS tables (Wagman et al., J. Phys. Chem. Ref. Data 11, Suppl. 2, 1982), ωB97M-V in SMD hydrates a lone HF 14 kJ/mol (43%) too weakly, and a water 4 kJ/mol (16%) too strongly, which by itself makes the side with HF too high.", "smiles": "F + [OH][Sc]([OH])(<-[OH2])[O][Sc]([OH])(<-[OH2])[F] >> [OH][Sc](<-[OH2])([F])[F] + [OH][Sc]([OH])([OH])<-[OH2]", "free_energy_at_25_C_kJ_per_mol": {"ωB97M-V": -32.3, "PBE0-D3(BJ)": -25.4, "r²SCAN-D4": -30.0, "LC-ωPBE-D3(BJ)": -31.4, "CCSD(T)": -27.7, "ωB97M-V in C-PCM": -21.5}, "energy_without_thermal_terms_by_ωB97M-V_kJ_per_mol": -14.3}, "other_saddles_or_held_points": {"about": "These are the structures' own B3LYP-D4 energies, with no thermal terms, above the reactants' complex. None is on the paths above.", "list": [{"between": ["the products' complex", "an intermediate with the bond whole, and a new group other than water on the metal"], "is_a_saddle": true, "energy_kJ_per_mol": 32.8, "changing_bonds_ang": ["O–Sc 2.81"]}, {"between": ["intermediate 1", "an intermediate with the bond whole, and a new group other than water on the metal"], "is_a_saddle": true, "energy_kJ_per_mol": 38.5, "changing_bonds_ang": ["O–H 1.13", "O–H 1.32"]}]}, "starts_in_the_search": 10623, "series": ["M(OH)F(H₂O)–OM(OH)₂(H₂O), in which what changes is the element M", "Sc(OH)F(H₂O)–OSc(OH)₂(H₂O) with each etchant"], "structures_ang": {"the separate cluster": ["O 1.640 -1.200 -2.056", "Sc 1.354 0.301 -0.871", "O 2.395 1.868 -1.293", "O 1.647 -0.334 1.131", "O -0.656 0.709 -0.773", "Sc -1.919 0.126 0.752", "O -3.377 -0.952 0.058", "O -0.684 -0.930 1.917", "F -2.550 1.676 1.696", "H 2.375 -1.368 -2.662", "H 3.114 1.994 -1.928", "H 2.114 0.226 1.771", "H 0.742 -0.618 1.553", "H -4.328 -0.797 0.132", "H -1.057 1.171 -1.527", "H -0.810 -1.872 2.100"], "the reactants' complex": ["O 1.364 2.505 0.575", "Sc 2.054 0.452 0.148", "O 1.566 0.816 -1.753", "O 3.855 0.656 0.856", "O 0.416 -0.107 1.316", "Sc -1.548 0.174 0.625", "O -0.859 -0.294 -1.467", "O -3.556 0.259 -0.370", "F -2.492 0.187 2.311", "F 0.029 -2.737 -1.078", "O 2.179 -1.695 -0.264", "O -1.737 -2.073 0.623", "O -1.168 2.123 0.309", "H 0.343 2.487 0.498", "H 1.580 1.722 -2.093", "H 1.566 2.847 1.460", "H 4.614 1.141 0.504", "H -0.558 -1.241 -1.500", "H -3.598 0.125 -1.331", "H -4.291 -0.254 0.003", "H -1.806 2.835 0.449", "H 1.338 -2.155 -0.605", "H 2.920 -2.028 -0.794", "H -1.670 -2.518 1.481", "H 0.527 -0.959 1.764", "H -1.041 -2.484 0.022", "H -0.027 0.215 -1.691"], "saddle 1": ["O -1.259 -0.210 -2.241", "Sc 1.224 0.989 -0.075", "O 0.914 1.140 -2.079", "O 1.596 2.822 0.489", "O -0.833 0.917 0.316", "Sc -2.157 -0.597 -0.287", "O 1.249 -0.003 1.969", "O -2.607 -1.149 1.824", "F -2.491 -2.417 -0.872", "F -0.303 -1.954 1.256", "O 1.305 -1.240 -0.613", "O 3.438 0.639 -0.133", "O -3.815 0.395 -0.514", "H -1.164 -0.935 -2.876", "H 2.099 -0.330 2.301", "H -4.682 -0.021 -0.627", "H 2.407 3.341 0.555", "H 0.654 -0.801 1.883", "H -2.724 -0.437 2.473", "H -1.709 -1.549 1.980", "H -0.394 0.345 -2.272", "H 0.700 -1.708 0.028", "H 0.967 -1.443 -1.498", "H 3.780 -0.269 -0.128", "H -1.072 1.292 1.177", "H 4.032 1.157 0.433", "H 0.842 2.024 -2.467"], "intermediate 1": ["O -0.283 -2.459 1.810", "Sc 0.116 -0.601 1.295", "O 1.962 -0.765 0.473", "O 0.340 1.599 1.309", "O -0.826 -0.482 -0.550", "Sc -0.457 0.766 -2.255", "O 0.928 -0.266 3.398", "O 1.645 0.078 -1.935", "F 0.229 1.679 -3.859", "F -2.367 0.863 -2.685", "O -0.285 2.384 -1.018", "O -1.883 -0.018 2.279", "O -0.509 -1.174 -3.514", "H -0.671 -2.812 2.621", "H 2.439 -1.606 0.507", "H -0.115 2.128 1.980", "H 2.349 0.704 -2.161", "H 1.582 0.441 3.521", "H -1.282 -1.749 -3.399", "H 1.844 -0.265 -0.992", "H -1.702 -0.893 -0.576", "H -2.571 -0.702 2.296", "H 0.194 3.169 -1.316", "H -2.320 0.785 1.954", "H 1.292 -1.041 3.855", "H 0.261 -1.759 -3.422", "H 0.089 1.996 0.385"], "saddle 2": ["O -3.035 0.131 -1.092", "Sc -1.345 0.382 -0.087", "O 0.184 1.119 1.347", "O -0.987 -1.517 0.553", "O 0.015 0.293 -1.596", "Sc 2.740 -0.916 -0.656", "O -1.497 2.639 -0.487", "O 2.613 0.543 0.728", "F 4.287 -2.003 -0.326", "F 3.413 0.200 -2.098", "O 1.353 -1.748 -2.141", "O -2.662 0.876 1.723", "O 1.468 -2.128 0.671", "H -3.928 0.224 -0.736", "H 0.070 0.980 2.299", "H -2.292 0.774 2.615", "H -1.545 -2.244 0.244", "H -2.379 3.006 -0.656", "H -3.528 0.440 1.751", "H 3.109 1.360 0.572", "H 1.721 -2.139 1.607", "H 0.879 -2.558 -1.896", "H 0.674 -0.968 -2.056", "H 0.453 -1.915 0.643", "H 0.139 1.031 -2.208", "H 1.160 0.901 1.131", "H -1.079 3.239 0.150"], "the products' complex": ["O -1.794 -0.023 -1.059", "Sc -1.583 1.617 0.093", "O -3.359 1.029 1.335", "O -0.454 1.348 1.728", "O 0.181 2.184 -1.004", "Sc 2.225 -1.177 -0.253", "O -2.603 3.256 -0.320", "O 2.258 0.824 -0.593", "F 3.789 -1.289 0.907", "F 3.094 -1.825 -1.881", "O 0.337 -1.416 -1.378", "O 1.808 -3.349 0.373", "O 0.879 -0.847 1.476", "H -2.580 -0.582 -0.987", "H -4.242 1.066 0.934", "H 0.348 0.012 1.611", "H -0.720 1.554 2.634", "H -2.344 3.896 -0.997", "H 1.055 1.631 -0.850", "H 2.927 1.372 -0.159", "H 0.322 -1.576 1.786", "H 0.415 -1.596 -2.326", "H -0.523 -0.873 -1.250", "H 1.198 -3.852 -0.191", "H 0.112 2.351 -1.956", "H 2.578 -3.925 0.501", "H -3.325 0.192 1.826"]}, "run_times": ["search by a learned potential (OrbMol-v2) plus a model of solvation (27 atoms): 541 s on 32 vCPUs (AMD EPYC).", "convergence of saddles, with the descents to their ends, by B3LYP-D4 in C-PCM water, in PySCF, 8 runs (27 atoms): 574 to 1,071 s each on 16 vCPUs (AMD EPYC, Intel Xeon).", "relaxation of the lowest candidates by B3LYP-D4 in C-PCM water, in PySCF, 6 runs (27 atoms): 375 to 687 s each on 16 vCPUs (AMD EPYC, Intel Xeon).", "search by a learned potential (OrbMol-v2) plus a model of solvation, 7 runs (11 to 27 atoms): 80 to 1,416 s each on 16 vCPUs (AMD EPYC, Intel Xeon).", "vibrations by B3LYP-D4 in C-PCM water, in PySCF, 5 runs (27 atoms): 537 to 891 s each on 32 vCPUs (AMD EPYC).", "def2-TZVPD single points in PySCF, in four functionals in SMD water, and in ωB97M-V also in C-PCM and a vacuum, 12 runs (27 atoms): 774 to 1,381 s each on 8 vCPUs (AMD EPYC, Intel Xeon).", "relaxation of the lowest candidates by B3LYP-D4 in C-PCM water, in PySCF, 2 runs (16 atoms): 301 to 351 s each on 8 vCPUs (AMD EPYC).", "vibrations by B3LYP-D4 in C-PCM water, in PySCF, 2 runs (16 atoms): 289 to 435 s each on 16 vCPUs (AMD EPYC, Intel Xeon).", "def2-TZVPD single points in PySCF, in four functionals in SMD water, and in ωB97M-V also in C-PCM and a vacuum, 7 runs (2 to 16 atoms): 11 to 655 s each on 4 vCPUs (AMD EPYC, Intel Xeon).", "relaxation of the lowest candidates by B3LYP-D4 in C-PCM water, in PySCF, 8 runs (2 to 11 atoms): 12 to 150 s each on 4 vCPUs (AMD EPYC, Intel Xeon).", "vibrations by B3LYP-D4 in C-PCM water, in PySCF, 5 runs (2 to 11 atoms): 7 to 135 s each on 4 vCPUs (AMD EPYC, Intel Xeon).", "search by a learned potential (OrbMol-v2) plus a model of solvation, 3 runs (2 to 10 atoms): 11 to 258 s each on 4 vCPUs (AMD EPYC)."]}